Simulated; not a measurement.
{"material": "amorphous Ge₀.₆Al₀.₄O₁.₃₁N₀.₃₃ on Si", "family": "amorphous insulators on silicon, germanium and other cubic channels", "design": {"channel": "Si", "host": "Ge", "guest": "Al", "share": 0.4, "nitrogen": 0.2}, "what": "one cell of amorphous Ge₀.₆Al₀.₄O₁.₃₁N₀.₃₃", "formula": "Al18Ge27N14O60", "method": "Quenched from the melt with the learned potential PET-MAD, which also gave the vibrations, and relaxed with its cell in r²SCAN (our DFT code). The gap with vibrations is from one snapshot, so its difference from the gap at rest is noisy. A gap is at Γ. It passes over one filled level for every 20 anions, and up to as many empty ones that are spread over fewer than ten atoms. The optical permittivity is from r²SCAN in VASP.", "check_against_measurements": {"summary": "This method failed its check, against internal photoemission from one group on 12 channels and photoemission from seven groups on silicon. Between channels, a change in the insulator's conduction edge over the channel's valence edge was 0.68 eV off (root mean square), where 0.5 was allowed and predicting no change gives 0.70. A change of insulator was 0.69 eV off for electrons, against 0.64, and 0.87 for holes, against 0.92. Without silica, both were about twice as far off as predicting no change. Against internal photoemission, the conduction edges of insulators other than silica lay 0.5 eV too low on silicon, on average, and 0.5 eV too high on germanium. Barriers for holes were 0.7 eV too high on average, and Al₂O₃'s and HfO₂'s on silicon 0.9 to 2.3 eV too high. Nine of the alloy channels weren't compared, SiGe among them. The channel's gap, which the barrier for electrons subtracts, is unchecked, as are the density, the permittivity and the bonds.", "properties": {}}, "caveats": ["By our own rule, a cell is partly crystallised if its cations' strongest Bragg peak is over half a perfect crystal's. Glassy ones have 0.15 to 0.4 of it, and some lie between.", "The hybrid's gaps of these glasses can miss those of real films by about 2 eV either way. Silica's is 9.9 eV against a measured 8.9 (Afanas'ev and Stesmans, 2000)."], "quench_ps": 14.4, "partly_crystallised": false, "density_g_cm3": 3.512, "optical_permittivity_zz": 2.87, "gap_ev": {"r2scan": 2.982, "hse06": 4.013, "dielectric_dependent_pbe0": 5.758, "dielectric_dependent_pbe0_with_vibrations": 5.596}, "cations": {"Al": {"anions_around": 4.333, "median_bond_angstrom": 1.823}, "Ge": {"anions_around": 4.148, "median_bond_angstrom": 1.799}}, "largest_force_left_ev_angstrom": 0.045, "structure_from_learned_potential": {"lattice_angstrom": [[11.936, 0.0, 0.0], [0.0, 11.936, 0.0], [0.0, 0.0, 11.936]], "sites_fractional": [["O", 0.3486, 0.7102, 0.6608], ["O", 0.0831, 0.1264, 0.5976], ["O", 0.7105, 0.2805, 0.5141], ["O", 0.2222, 0.3016, 0.6743], ["Ge", 0.2338, 0.6204, 0.1325], ["Ge", 0.975, 0.414, 0.4473], ["Al", 0.3779, 0.5721, 0.6835], ["Ge", 0.1619, 0.194, 0.124], ["O", 0.2389, 0.0641, 0.4308], ["O", 0.316, 0.4941, 0.5681], ["O", 0.2565, 0.1013, 0.8108], ["Ge", 0.3897, 0.0728, 0.0469], ["Ge", 0.6142, 0.605, 0.4368], ["N", 0.4511, 0.2796, 0.7821], ["Al", 0.137, 0.0885, 0.9192], ["Ge", 0.3629, 0.7943, 0.9772], ["Al", 0.4875, 0.2859, 0.9327], ["O", 0.0881, 0.5535, 0.1367], ["O", 0.2016, 0.772, 0.4796], ["Al", 0.7353, 0.9532, 0.386], ["O", 0.042, 0.9412, 0.3811], ["Al", 0.4504, 0.4534, 0.5089], ["O", 0.3757, 0.9491, 0.9541], ["Al", 0.5678, 0.7376, 0.0554], ["O", 0.4015, 0.3797, 0.0065], ["O", 0.4952, 0.1605, 0.0067], ["Al", 0.5281, 0.4161, 0.7624], ["Ge", 0.3839, 0.5188, 0.9727], ["O", 0.6321, 0.2158, 0.2315], ["O", 0.9248, 0.2778, 0.4249], ["O", 0.7138, 0.6529, 0.3496], ["O", 0.4133, 0.8987, 0.5332], ["O", 0.6001, 0.8108, 0.932], ["Al", 0.4684, 0.0225, 0.6155], ["O", 0.012, 0.7225, 0.9791], ["O", 0.6867, 0.1849, 0.8252], ["N", 0.4672, 0.7858, 0.321], ["O", 0.0806, 0.3712, 0.9322], ["O", 0.6981, 0.9568, 0.7561], ["Ge", 0.5217, 0.8247, 0.4549], ["Ge", 0.7456, 0.4137, 0.5829], ["Ge", 0.8356, 0.1902, 0.5012], ["O", 0.6919, 0.4011, 0.7187], ["Ge", 0.9736, 0.1029, 0.6884], ["N", 0.8858, 0.4734, 0.5641], ["O", 0.5634, 0.7052, 0.5302], ["O", 0.4494, 0.9611, 0.7458], ["O", 0.1181, 0.9414, 0.8883], ["Ge", 0.972, 0.4893, 0.694], ["N", 0.4283, 0.0294, 0.1909], ["Ge", 0.2907, 0.816, 0.5855], ["Al", 0.1902, 0.4217, 0.5958], ["Ge", 0.1629, 0.0035, 0.3276], ["N", 0.6849, 0.0012, 0.2346], ["O", 0.9099, 0.5725, 0.7981], ["O", 0.0237, 0.1587, 0.8274], ["O", 0.8531, 0.6214, 0.1647], ["O", 0.9639, 0.96, 0.7095], ["Ge", 0.5504, 0.0918, 0.2568], ["Al", 0.4389, 0.6306, 0.2559], ["O", 0.4019, 0.5136, 0.8202], ["Ge", 0.9383, 0.705, 0.8541], ["O", 0.0425, 0.1385, 0.0334], ["Ge", 0.7612, 0.1444, 0.2581], ["O", 0.9497, 0.4879, 0.3239], ["O", 0.2287, 0.7494, 0.0427], ["N", 0.1632, 0.3332, 0.1686], ["O", 0.5972, 0.3863, 0.8995], ["O", 0.3767, 0.5641, 0.1275], ["Ge", 0.3311, 0.2228, 0.7243], ["O", 0.5239, 0.1083, 0.3983], ["N", 0.0378, 0.7294, 0.2914], ["O", 0.0648, 0.7575, 0.7822], ["Ge", 0.3907, 0.8864, 0.2368], ["Al", 0.5699, 0.2099, 0.4966], ["O", 0.3497, 0.119, 0.6126], ["O", 0.7655, 0.9679, 0.9882], ["Al", 0.7211, 0.3194, 0.8505], ["O", 0.5048, 0.5049, 0.6429], ["O", 0.8284, 0.8434, 0.3717], ["N", 0.2389, 0.8874, 0.2628], ["O", 0.577, 0.63, 0.1635], ["O", 0.8133, 0.7743, 0.8446], ["Ge", 0.7667, 0.9213, 0.1263], ["Al", 0.1331, 0.7901, 0.9259], ["O", 0.279, 0.8078, 0.8515], ["Ge", 0.7152, 0.8816, 0.8763], ["Al", 0.0851, 0.8961, 0.7416], ["Al", 0.9683, 0.0761, 0.146], ["Al", 0.7007, 0.0967, 0.7152], ["O", 0.8672, 0.1771, 0.1688], ["N", 0.7917, 0.0946, 0.3982], ["N", 0.273, 0.6488, 0.2757], ["Ge", 0.971, 0.2972, 0.8696], ["Al", 0.2123, 0.0684, 0.5728], ["O", 0.2278, 0.5313, 0.9945], ["N", 0.2476, 0.1146, 0.0332], ["Ge", 0.3162, 0.9557, 0.7991], ["N", 0.2194, 0.9278, 0.6649], ["N", 0.8384, 0.1457, 0.6437], ["O", 0.6268, 0.9195, 0.4741], ["O", 0.4382, 0.811, 0.1094], ["O", 0.1147, 0.404, 0.4737], ["Al", 0.7191, 0.6606, 0.2067], ["Ge", 0.1349, 0.4229, 0.0567], ["O", 0.9601, 0.3475, 0.7331], ["O", 0.1109, 0.5196, 0.6739], ["O", 0.0982, 0.1009, 0.2319], ["Ge", 0.1864, 0.7552, 0.3331], ["O", 0.6533, 0.4795, 0.493], ["O", 0.6994, 0.7889, 0.1305], ["Ge", 0.9767, 0.5997, 0.2355], ["Ge", 0.9513, 0.8577, 0.2983], ["O", 0.5867, 0.1113, 0.6114], ["O", 0.483, 0.5482, 0.3817], ["O", 0.8444, 0.3255, 0.9294], ["O", 0.4743, 0.315, 0.4989], ["O", 0.4465, 0.6694, 0.9596], ["N", 0.9144, 0.9337, 0.1692]]}, "structure_after_r2scan": {"lattice_angstrom": [[11.825, -0.091, -0.044], [-0.091, 11.982, 0.153], [-0.044, 0.153, 12.026]], "sites_fractional": [["O", 0.3493, 0.7101, 0.6647], ["O", 0.0825, 0.125, 0.5953], ["O", 0.7084, 0.2798, 0.5063], ["O", 0.2183, 0.3007, 0.6757], ["Ge", 0.2342, 0.6188, 0.136], ["Ge", 0.9746, 0.4174, 0.4486], ["Al", 0.3801, 0.5726, 0.6903], ["Ge", 0.1679, 0.1963, 0.1168], ["O", 0.2399, 0.0626, 0.4313], ["O", 0.3184, 0.4955, 0.5757], ["O", 0.2536, 0.0985, 0.8082], ["Ge", 0.3916, 0.0707, 0.0449], ["Ge", 0.6151, 0.6077, 0.4411], ["N", 0.4456, 0.2802, 0.7875], ["Al", 0.1377, 0.0871, 0.9163], ["Ge", 0.3613, 0.7938, 0.9805], ["Al", 0.4848, 0.286, 0.9368], ["O", 0.088, 0.5523, 0.1393], ["O", 0.2043, 0.7707, 0.4795], ["Al", 0.7388, 0.9559, 0.3778], ["O", 0.0428, 0.9414, 0.3766], ["Al", 0.4538, 0.4547, 0.5178], ["O", 0.3705, 0.9482, 0.9563], ["Al", 0.5662, 0.7402, 0.0615], ["O", 0.4052, 0.3797, 0.0124], ["O", 0.5008, 0.1589, 0.008], ["Al", 0.5298, 0.4133, 0.7655], ["Ge", 0.3838, 0.5185, 0.9783], ["O", 0.6398, 0.2205, 0.2178], ["O", 0.926, 0.2817, 0.4239], ["O", 0.7196, 0.6462, 0.3538], ["O", 0.4163, 0.8993, 0.5374], ["O", 0.5957, 0.8134, 0.9366], ["Al", 0.4647, 0.0218, 0.6213], ["O", 0.0097, 0.7134, 0.9763], ["O", 0.6883, 0.1751, 0.8201], ["N", 0.4699, 0.7874, 0.3252], ["O", 0.0767, 0.3778, 0.9294], ["O", 0.695, 0.9516, 0.7517], ["Ge", 0.5245, 0.8278, 0.4572], ["Ge", 0.7432, 0.4077, 0.5815], ["Ge", 0.8345, 0.1904, 0.4954], ["O", 0.6907, 0.3906, 0.7165], ["Ge", 0.9726, 0.1056, 0.6873], ["N", 0.8838, 0.4706, 0.5633], ["O", 0.5705, 0.7087, 0.5324], ["O", 0.4457, 0.9605, 0.7509], ["O", 0.1207, 0.9388, 0.8865], ["Ge", 0.9683, 0.4884, 0.6941], ["N", 0.4304, 0.0299, 0.189], ["Ge", 0.2903, 0.8151, 0.5878], ["Al", 0.1898, 0.4242, 0.6003], ["Ge", 0.1672, 0.0033, 0.3256], ["N", 0.6889, 0.0073, 0.2277], ["O", 0.9027, 0.5722, 0.7921], ["O", 0.0246, 0.1594, 0.8244], ["O", 0.8522, 0.6277, 0.1659], ["O", 0.9598, 0.9636, 0.7153], ["Ge", 0.5545, 0.0982, 0.2486], ["Al", 0.438, 0.63, 0.2602], ["O", 0.4035, 0.5145, 0.8273], ["Ge", 0.933, 0.7007, 0.8526], ["O", 0.0457, 0.1403, 0.0275], ["Ge", 0.768, 0.1491, 0.2509], ["O", 0.9483, 0.4897, 0.3239], ["O", 0.2259, 0.7484, 0.0453], ["N", 0.1627, 0.3324, 0.1641], ["O", 0.6008, 0.3786, 0.8991], ["O", 0.3744, 0.5582, 0.1341], ["Ge", 0.3279, 0.2213, 0.7247], ["O", 0.5263, 0.1198, 0.3874], ["N", 0.0394, 0.7307, 0.2896], ["O", 0.0592, 0.7578, 0.7817], ["Ge", 0.3944, 0.8866, 0.2381], ["Al", 0.5652, 0.2111, 0.4938], ["O", 0.348, 0.1193, 0.6142], ["O", 0.767, 0.9669, 0.982], ["Al", 0.7205, 0.3085, 0.8484], ["O", 0.5072, 0.5071, 0.6511], ["O", 0.8269, 0.8437, 0.3615], ["N", 0.242, 0.8886, 0.2646], ["O", 0.5753, 0.6329, 0.1711], ["O", 0.8067, 0.7692, 0.8486], ["Ge", 0.7674, 0.9253, 0.1221], ["Al", 0.1311, 0.7854, 0.9252], ["O", 0.2775, 0.8039, 0.8538], ["Ge", 0.7122, 0.8796, 0.8749], ["Al", 0.0808, 0.8962, 0.7409], ["Al", 0.9739, 0.0778, 0.1423], ["Al", 0.7005, 0.0921, 0.71], ["O", 0.8779, 0.1812, 0.1655], ["N", 0.7974, 0.0968, 0.3909], ["N", 0.2745, 0.6518, 0.276], ["Ge", 0.9704, 0.2934, 0.8715], ["Al", 0.2109, 0.0666, 0.5713], ["O", 0.2271, 0.5337, 0.9947], ["N", 0.2518, 0.1198, 0.026], ["Ge", 0.3105, 0.953, 0.8017], ["N", 0.217, 0.9252, 0.6639], ["N", 0.8369, 0.1456, 0.6378], ["O", 0.6307, 0.9247, 0.4678], ["O", 0.4369, 0.8114, 0.1127], ["O", 0.1155, 0.4115, 0.477], ["Al", 0.7194, 0.6648, 0.2125], ["Ge", 0.1325, 0.4252, 0.0546], ["O", 0.9537, 0.3471, 0.7363], ["O", 0.1093, 0.5186, 0.6772], ["O", 0.1068, 0.0989, 0.2246], ["Ge", 0.1889, 0.7556, 0.3335], ["O", 0.6448, 0.4794, 0.5005], ["O", 0.6977, 0.7931, 0.1347], ["Ge", 0.9771, 0.6021, 0.2352], ["Ge", 0.9534, 0.8581, 0.2924], ["O", 0.5847, 0.1087, 0.6069], ["O", 0.4806, 0.5521, 0.3895], ["O", 0.8425, 0.3137, 0.9314], ["O", 0.4716, 0.3155, 0.509], ["O", 0.4443, 0.6694, 0.9683], ["N", 0.9173, 0.9359, 0.1634]]}, "run_times": ["r²SCAN and HSE06 on the channel's crystal in our DFT code (8 atoms): 26 s on 16 vCPUs (Intel Xeon).", "melt, quench and vibrations of the glass with PET-MAD, 6 runs (119 atoms): 2,184 to 2,567 s each on 4 vCPUs (AMD EPYC).", "r²SCAN relaxation of the glass in our DFT code, 6 runs (119 atoms): 237 to 521 s each on 16 vCPUs (Intel Xeon).", "levels of the glass in our DFT code, once with HSE06 and twice with dielectric-dependent PBE0, 6 runs (119 atoms): 256 to 928 s each on 16 vCPUs (AMD EPYC, Intel Xeon).", "melt and quench of the insulator on the channel with PET-MAD, 10 runs (234 atoms): 526 to 2,603 s each on 16 vCPUs (AMD EPYC, Intel Xeon).", "r²SCAN relaxation of the stack in our DFT code, 10 runs (234 atoms): 200 to 549 s each on 16 vCPUs (AMD EPYC, Intel Xeon)."]}